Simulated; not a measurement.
{"formula": "Ba2GaSnSe5", "space_group": "Cmc2_1", "property": "Bader charges", "method": {"name": "r²SCAN+rVV10, with Bader's analysis of the density", "program": "our DFT code", "known_error": "In our tests on over 100 crystals, our DFT code's and VASP's mean charges of an element differed by 0.01 e in the median, and by about 0.3 e at most, in perchlorates, where our DFT code's match a calculation with all the electrons."}, "notes": ["Sites are numbered by element in the order of the structure's list, and are given only where an element's atoms differ by 0.05 e or more.", "A Bader charge is not an oxidation state: in a salt it's usually smaller, and in an alloy it also counts how the atoms share the space.", "Our own script averages the atoms' charges, and gives any maximum of the density on a bond between two like atoms of a non-metal or metalloid to those atoms.", "Electrons between the atoms, as in an electride, count as an atom's unless the density has a maximum there.", "The values leave out spin–orbit coupling."], "structure": {"cell": {"a": 4.261, "b": 19.027, "c": 12.768}, "sites": [["Ba", "4a", 0, 0.1145, 0], ["Ba", "4a", 0, 0.1244, 0.3754], ["Ga", "4a", 0, 0.4352, 0.2457], ["Sn", "4a", 0, 0.2153, 0.6609], ["Se", "4a", 0, 0.0483, 0.6437], ["Se", "4a", 0, 0.2862, 0.0185], ["Se", "4a", 0, 0.312, 0.3093], ["Se", "4a", 0, 0.3531, 0.6855], ["Se", "4a", 0, 0.4984, 0.4056]], "relaxed_in": "r²SCAN+rVV10", "starting_structure": "a calculated one from the Alexandria database"}, "values": {"mean_charges_e": {"Ba": 1.45, "Ga": 1.02, "Sn": 1.12, "Se": -1.01}, "charges_of_unlike_sites_e": {"Se1": -0.87, "Se2": -1.02, "Se3": -0.93, "Se4": -1.13, "Se5": -1.1}, "mean_basin_volumes_Å3": {"Ba": 26.7, "Ga": 15.1, "Sn": 20.3, "Se": 34.0}}, "ground_state": {"method": "r²SCAN+rVV10", "program": "our DFT code", "energy_above_hull_meV_per_atom": 49, "magnetic_order": "none"}, "run_times": {"this_property": ["Our DFT code, r²SCAN+rVV10 single point with Bader charges (18 atoms, 180 k-points): 54 s on 16 vCPUs (AMD EPYC)."]}}